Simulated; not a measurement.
{"material": "KNbO₃/LaSc₀.₇₅Lu₀.₂₅O₃ on KNbO₃(001)", "family": "junctions of perovskite oxides", "design": {"substrate": "KNbO3", "face": "001", "first": "KNbO3", "second": "LaSc0.75Lu0.25O3"}, "junction": "KNbO₃/LaSc₀.₇₅Lu₀.₂₅O₃ on KNbO₃(001)", "structure": "perovskite", "substrate": "KNbO₃", "face": "(001)", "method": {"program": "dft", "version": "0.2.0 for most permittivities and relaxations of superlattices for the spin–orbit shift of a valence edge with Lu 4f", "settings": "PAW at 520 eV. Each layer is relaxed in r²SCAN as a strained bulk crystal. Its band edges are those of a dielectric-dependent hybrid, which is PBE0 with its share of exact exchange set once to the inverse of the layer's electronic permittivity in r²SCAN. r²SCAN adds the shifts from a finer k-mesh and from spin–orbit coupling. The potentials at the atoms of an r²SCAN superlattice line up the two layers, whose middles are held while the interfaces relax, and the barriers are the mean of its two interfaces'. Its mesh is 2×2×2 wherever r²SCAN's shifts on that are within 0.02 eV of those on the hybrids' usual mesh."}, "check_against_measurements": {"summary": "The barrier for holes was compared with five measured junctions (Schafranek et al., 2011; Treske et al., 2015; Baniecki et al., 2017; Kim et al., 2019; Hoffmann et al., 2026), which are too few for a verdict. Two of the five are photoemission values that their authors think 0.3 and 0.4 eV too small, and two more junctions were left out since laboratories disagree. Its mean error was 0.58 eV in a value, more than the measured values' mean size of 0.34 eV, and 0.43 eV in a change between two junctions, which beats predicting no change (0.73 eV) only through one of the five. Two barriers calculated as 1.1 eV were measured as 0.16 and 0.30 eV, and one calculated as −0.54 eV as 0.15 eV. HSE06, which hadn't been chosen beforehand, did better on the same five, with 0.37 eV in a value and 0.16 eV in a change. The barrier for electrons did worse than predicting no change, with a mean error of 1.2 eV on six junctions, whose values were derived from valence offsets and gaps, or from tunnelling fits that their authors call underestimates (Kim et al., 2017 and 2019; Cho et al., 2021). Alloys and the gaps are unchecked.", "properties": {"barrier for holes": {"bar": "missed, with too few cases, an error in a change of 0.43 eV, against a bar of 0.35 and 0.73 for predicting no change, and an error in a value of 0.58 eV, against a bar of 0.17", "least_change_taken_as_resolved": "0.75 eV"}}, "failed": {"barrier for electrons": "an error in a change of 0.83 eV, against a bar of 0.13 and 0.27 for predicting no change"}}, "warnings": "An alloy is one small ordered cell, the interfaces are undoped, and the atoms don't vibrate. Whether a layer could be grown, or would relax its strain, separate or take another structure, is untested. Each bulk layer keeps a centre of inversion, so a ferroelectric is calculated unpolarised. The superlattice's free planes can polarise. In five junctions with a titanate, barring their moves in the plane changed the r²SCAN line-up by up to 0.05 eV. Relaxed in the DFT code's r²SCAN, eleven alloys' lattice constants lay from 0.1% below to 0.8% above the interpolated ones, so an alloy's strains can be out by that much. Two B cations in equal amounts are in rock-salt order, whose gap may be far from a random alloy's. The layers share an AO plane at one interface and a BO₂ plane at the other, and the barriers are the mean of the two. Those planes leave no charge even where the cations' valences differ, so any electron gas is left out.", "definitions": "The barrier for electrons is the second layer's conduction edge less the first's, and that for holes is the first's valence edge less the second's. Of the four methods, the last is the result. The substrate only sets the lattice in the plane. Strain is positive under tension, against a lattice that in an alloy is interpolated linearly between calculated ones.", "barriers_from_the_first_layer_into_the_second_eV": {"r²SCAN": {"electrons": 2.817, "holes": -0.517}, "HSE06": {"electrons": 3.276, "holes": -0.288}, "dielectric-dependent hybrid": {"electrons": 3.335, "holes": -0.045}, "that hybrid with spin–orbit coupling": {"electrons": 3.381, "holes": -0.064}}, "calculated_alignment": "between straddling and staggered, as one barrier is under 0.1 eV", "layers": [{"material": "KNbO₃", "is_an_ordered_model_of_an_alloy": false, "strains_along_the_cell_vectors_in_the_plane_percent": [0.0, 0.0], "principal_strains_in_the_plane_percent": [0.0, 0.0], "strain_along_the_growth_percent": 0.0, "mean_bonds_A": {"Nb–O": 1.998}, "mean_B_O_B_angles_degrees": {"in the plane": 180.0, "across the plane": 180.0}, "electronic_permittivity_r2scan": 5.73, "share_of_exact_exchange": 0.174, "orbitals_of_the_edges_r2scan": {"valence": {"O 2p": 1.0}, "conduction": {"Nb 4d": 1.0}}, "gap_eV": {"r²SCAN": 1.947, "HSE06": 2.828, "dielectric-dependent hybrid": 2.934, "that hybrid with spin–orbit coupling": 2.889}, "structure_before_relaxing_A": {"symbols": ["O", "O", "O", "O", "O", "O", "O", "O", "O", "O", "O", "O", "Nb", "Nb", "Nb", "Nb", "K", "K", "K", "K"], "cell": [[5.652, 0.0, 0.0], [0.0, 5.652, 0.0], [0.0, 0.0, 7.992]], "positions": [[1.2717, 1.5543, -0.199828], [4.0977, 1.2717, 0.199828], [1.5543, 4.3803, -0.199828], [4.3803, 4.0977, 0.199828], [0.28256, 0.0, 1.998], [2.54344, 2.826, 1.998], [1.2717, 1.5543, 4.195828], [4.0977, 1.2717, 3.796172], [1.5543, 4.3803, 4.195828], [4.3803, 4.0977, 3.796172], [-0.28256, 0.0, 5.994], [3.10856, 2.826, 5.994], [0.0, 0.0, 0.0], [2.826, 2.826, 0.0], [0.0, 0.0, 3.996], [2.826, 2.826, 3.996], [2.826, 0.0, 1.998], [0.0, 2.826, 1.998], [2.826, 0.0, 5.994], [0.0, 2.826, 5.994]]}, "structure_after_relaxing_A": {"symbols": ["O", "O", "O", "O", "O", "O", "O", "O", "O", "O", "O", "O", "Nb", "Nb", "Nb", "Nb", "K", "K", "K", "K"], "cell": [[5.652, 0.0, 0.0], [0.0, 5.652, 0.0], [0.0, 0.0, 7.992261]], "positions": [[1.413109, 1.412932, 7.992041], [4.239109, 1.413068, 0.00022], [1.412891, 4.238932, 7.992041], [4.238891, 4.239068, 0.00022], [-0.000508, -0.000347, 1.998065], [2.826508, 2.825653, 1.998065], [1.413109, 1.412932, 3.99635], [4.239109, 1.413068, 3.99591], [1.412891, 4.238932, 3.99635], [4.238891, 4.239068, 3.99591], [5.652508, 0.000347, 5.994196], [2.825492, 2.826347, 5.994196], [0.0, -0.0, 0.0], [2.826, 2.826, 0.0], [0.0, -0.0, 3.99613], [2.826, 2.826, 3.99613], [2.825328, -0.000307, 1.998065], [0.000672, 2.825693, 1.998065], [2.826672, 0.000307, 5.994196], [-0.000672, 2.826307, 5.994196]]}}, {"material": "LaSc₀.₇₅Lu₀.₂₅O₃", "is_an_ordered_model_of_an_alloy": true, "strains_along_the_cell_vectors_in_the_plane_percent": [-2.18, -2.18], "principal_strains_in_the_plane_percent": [-2.18, -2.18], "strain_along_the_growth_percent": 2.01, "mean_bonds_A": {"Sc–O": 2.095, "Lu–O": 2.168}, "warning": "The check against measurements took every spin–orbit shift from r²SCAN, so it doesn't test this layer's valence edge's, which is the hybrid's own.", "spin_orbit_shift_of_the_valence_edge": {"method": "the dielectric-dependent hybrid, in the DFT code's", "k_mesh": [2, 2, 2], "eV": 0.026}, "mean_B_O_B_angles_degrees": {"in the plane": 146.4, "across the plane": 148.6}, "electronic_permittivity_r2scan": 4.59, "share_of_exact_exchange": 0.218, "orbitals_of_the_edges_r2scan": {"valence": {"O 2p": 0.716, "Lu 4f": 0.25, "La 5d": 0.015, "La 4f": 0.006}, "conduction": {"O 2p": 0.025, "Sc 3d": 0.559, "Lu 5d": 0.051, "La 5d": 0.104, "La 4f": 0.259}}, "gap_eV": {"r²SCAN": 4.247, "HSE06": 5.816, "dielectric-dependent hybrid": 6.225, "that hybrid with spin–orbit coupling": 6.206}, "structure_before_relaxing_A": {"symbols": ["O", "O", "O", "O", "O", "O", "O", "O", "O", "O", "O", "O", "Sc", "Sc", "Sc", "Lu", "La", "La", "La", "La"], "cell": [[5.652, 0.0, 0.0], [0.0, 5.652, 0.0], [0.0, 0.0, 8.280825]], "positions": [[1.2717, 1.5543, -0.207004], [4.0977, 1.2717, 0.207004], [1.5543, 4.3803, -0.207004], [4.3803, 4.0977, 0.207004], [0.282623, 0.0, 2.070206], [2.543377, 2.826, 2.070206], [1.2717, 1.5543, 4.347416], [4.0977, 1.2717, 3.933409], [1.5543, 4.3803, 4.347416], [4.3803, 4.0977, 3.933409], [-0.282623, 0.0, 6.210618], [3.108623, 2.826, 6.210618], [0.0, 0.0, 0.0], [2.826, 2.826, 0.0], [0.0, 0.0, 4.140412], [2.826, 2.826, 4.140412], [2.826, 0.0, 2.070206], [0.0, 2.826, 2.070206], [2.826, 0.0, 6.210618], [0.0, 2.826, 6.210618]]}, "structure_after_relaxing_A": {"symbols": ["O", "O", "O", "O", "O", "O", "O", "O", "O", "O", "O", "O", "Sc", "Sc", "Sc", "Lu", "La", "La", "La", "La"], "cell": [[5.652, 0.0, 0.0], [0.0, 5.652, 0.0], [-0.031127, -0.004799, 8.336494]], "positions": [[1.13571, 1.656735, 7.901355], [3.992532, 1.160359, 0.4379], [1.628341, 4.486842, 7.898595], [4.485164, 3.990466, 0.435139], [0.555772, 0.167518, 2.073063], [2.260484, 2.992846, 2.0341], [1.055472, 1.684223, 4.649736], [3.966853, 1.083533, 3.671944], [1.65402, 4.563668, 4.66455], [4.565401, 3.962977, 3.686759], [5.065101, -0.172317, 6.263431], [3.360389, 2.654355, 6.302394], [-0.0, 0.0, 0.0], [2.826, 2.826, 0.0], [-0.015563, -0.0024, 4.168247], [2.810437, 2.8236, 4.168247], [2.891265, -0.220607, 2.039366], [-0.07262, 2.591213, 2.050867], [2.729608, 0.215808, 6.297129], [0.041493, 3.055988, 6.285627]]}}], "superlattice": {"thicknesses_A": {"KNbO₃": 22.0, "LaSc₀.₇₅Lu₀.₂₅O₃": 27.1}, "atoms_held": [1, 3, 6, 8, 11, 14, 17, 20, 23, 26, 29, 31, 34, 36, 39, 42, 45, 48, 51, 53, 56, 59, 63, 66, 70, 73, 76, 79, 82, 85, 89, 92, 95, 98, 102, 105, 108, 111, 115, 118], "structure_before_relaxing_A": {"symbols": ["O", "O", "O", "O", "O", "O", "O", "O", "O", "O", "O", "O", "O", "O", "O", "O", "O", "O", "O", "O", "O", "O", "O", "O", "O", "O", "O", "O", "O", "O", "O", "O", "O", "Nb", "Nb", "Nb", "Nb", "Nb", "Nb", "Nb", "Nb", "Nb", "Nb", "Nb", "K", "K", "K", "K", "K", "K", "K", "K", "K", "K", "K", "O", "O", "O", "O", "O", "O", "O", "O", "O", "O", "O", "O", "O", "O", "O", "O", "O", "O", "O", "O", "O", "O", "O", "O", "O", "O", "O", "O", "O", "O", "O", "O", "O", "O", "O", "O", "O", "O", "O", "Sc", "Sc", "Sc", "Sc", "Sc", "Sc", "Sc", "Sc", "Sc", "Sc", "Lu", "Lu", "Lu", "La", "La", "La", "La", "La", "La", "La", "La", "La", "La", "La", "La", "La"], "cell": [[5.652, 0.0, 0.0], [0.0, 5.652, 0.0], [-0.101163, -0.015597, 49.072323]], "positions": [[1.311946, 1.397335, 49.072103], [1.413109, 1.412932, 7.992041], [1.413109, 1.412932, 15.984302], [4.239109, 1.413068, 7.992481], [4.239109, 1.413068, 15.984742], [1.311728, 4.223335, 49.072103], [1.412891, 4.238932, 7.992041], [1.412891, 4.238932, 15.984302], [4.238891, 4.239068, 7.992481], [4.238891, 4.239068, 15.984742], [-0.000508, -0.000347, 1.998065], [-0.000508, -0.000347, 9.990326], [-0.000508, -0.000347, 17.982587], [2.826508, 2.825653, 1.998065], [2.826508, 2.825653, 9.990326], [2.826508, 2.825653, 17.982587], [1.413109, 1.412932, 3.99635], [1.413109, 1.412932, 11.988611], [1.413109, 1.412932, 19.980872], [4.239109, 1.413068, 3.99591], [4.239109, 1.413068, 11.988171], [4.239109, 1.413068, 19.980432], [1.412891, 4.238932, 3.99635], [1.412891, 4.238932, 11.988611], [1.412891, 4.238932, 19.980872], [4.238891, 4.239068, 3.99591], [4.238891, 4.239068, 11.988171], [4.238891, 4.239068, 19.980432], [0.000508, 0.000347, 5.994196], [0.000508, 0.000347, 13.986457], [2.825492, 2.826347, 5.994196], [2.825492, 2.826347, 13.986457], [2.825492, 2.826347, 21.978718], [-0.0, -0.0, 0.0], [-0.0, -0.0, 7.992261], [-0.0, -0.0, 15.984522], [2.826, 2.826, 7.992261], [2.826, 2.826, 15.984522], [-0.0, -0.0, 3.99613], [-0.0, -0.0, 11.988391], [-0.0, -0.0, 19.980652], [2.826, 2.826, 3.99613], [2.826, 2.826, 11.988391], [2.826, 2.826, 19.980652], [2.825328, -0.000307, 1.998065], [2.825328, -0.000307, 9.990326], [2.825328, -0.000307, 17.982587], [0.000672, 2.825693, 1.998065], [0.000672, 2.825693, 9.990326], [0.000672, 2.825693, 17.982587], [2.826672, 0.000307, 5.994196], [2.826672, 0.000307, 13.986457], [-0.000672, 2.826307, 5.994196], [-0.000672, 2.826307, 13.986457], [-0.000672, 2.826307, 21.978718], [1.159055, 1.660334, 23.627702], [1.127928, 1.655535, 31.964196], [1.096801, 1.650736, 40.30069], [3.98475, 1.159159, 24.500741], [3.953623, 1.15436, 32.837235], [3.922496, 1.149561, 41.173729], [3.992532, 1.160359, 0.4379], [1.651686, 4.490441, 23.624942], [1.620559, 4.485642, 31.961436], [1.589432, 4.480843, 40.29793], [4.477382, 3.989266, 24.49798], [4.446255, 3.984467, 32.834474], [4.415128, 3.979668, 41.170968], [4.485164, 3.990466, 0.435139], [0.54799, 0.166318, 26.135904], [0.516863, 0.161519, 34.472398], [0.485736, 0.15672, 42.808892], [2.252702, 2.991646, 26.096941], [2.221575, 2.986847, 34.433435], [2.190448, 2.982048, 42.769929], [1.04769, 1.683023, 28.712577], [1.016563, 1.678224, 37.049071], [0.985436, 1.673425, 45.385565], [3.959071, 1.082333, 27.734785], [3.927944, 1.077534, 36.071279], [3.896817, 1.072735, 44.407773], [1.646238, 4.562468, 28.727391], [1.615111, 4.557669, 37.063885], [1.583984, 4.55287, 45.400379], [4.557619, 3.961777, 27.7496], [4.526492, 3.956978, 36.086094], [4.495365, 3.952179, 44.422588], [5.088446, 5.483282, 21.989778], [5.057319, 5.478483, 30.326272], [5.026192, 5.473684, 38.662766], [4.995065, 5.468885, 46.99926], [3.352607, 2.653155, 30.365235], [3.32148, 2.648356, 38.701729], [3.290353, 2.643557, 47.038223], [-0.007782, -0.0012, 24.062841], [-0.038909, -0.005999, 32.399335], [-0.070036, -0.010798, 40.735829], [2.818218, 2.8248, 24.062841], [2.787091, 2.820001, 32.399335], [2.755964, 2.815202, 40.735829], [2.826, 2.826, -0.0], [-0.023345, -0.0036, 28.231088], [-0.054472, -0.008399, 36.567582], [-0.085599, -0.013198, 44.904076], [2.802655, 2.8224, 28.231088], [2.771528, 2.817601, 36.567582], [2.740401, 2.812802, 44.904076], [2.883483, 5.430193, 26.102207], [2.852356, 5.425394, 34.438701], [2.821229, 5.420595, 42.775195], [5.571598, 2.590013, 26.113708], [5.540471, 2.585214, 34.450202], [5.509344, 2.580415, 42.786696], [2.752953, 0.219407, 22.023476], [2.721826, 0.214608, 30.35997], [2.690699, 0.209809, 38.696464], [2.659572, 0.20501, 47.032958], [0.033711, 3.054788, 30.348468], [0.002584, 3.049989, 38.684962], [-0.028543, 3.04519, 47.021456]]}, "structure_after_relaxing_A": {"symbols": ["O", "O", "O", "O", "O", "O", "O", "O", "O", "O", "O", "O", "O", "O", "O", "O", "O", "O", "O", "O", "O", "O", "O", "O", "O", "O", "O", "O", "O", "O", "O", "O", "O", "Nb", "Nb", "Nb", "Nb", "Nb", "Nb", "Nb", "Nb", "Nb", "Nb", "Nb", "K", "K", "K", "K", "K", "K", "K", "K", "K", "K", "K", "O", "O", "O", "O", "O", "O", "O", "O", "O", "O", "O", "O", "O", "O", "O", "O", "O", "O", "O", "O", "O", "O", "O", "O", "O", "O", "O", "O", "O", "O", "O", "O", "O", "O", "O", "O", "O", "O", "O", "Sc", "Sc", "Sc", "Sc", "Sc", "Sc", "Sc", "Sc", "Sc", "Sc", "Lu", "Lu", "Lu", "La", "La", "La", "La", "La", "La", "La", "La", "La", "La", "La", "La", "La"], "cell": [[5.652, 0.0, 0.0], [0.0, 5.652, 0.0], [-0.101163, -0.015597, 49.072323]], "positions": [[1.180387, 1.457353, 48.616085], [1.413109, 1.412932, 7.992041], [1.36889, 1.417578, 15.967895], [4.239109, 1.413068, 7.992481], [4.197727, 1.42021, 16.009048], [1.378333, 4.376907, 48.609694], [1.412891, 4.238932, 7.992041], [1.370439, 4.240742, 15.967333], [4.238891, 4.239068, 7.992481], [4.192602, 4.243332, 16.010129], [0.145605, 0.009864, 1.935054], [-0.000508, -0.000347, 9.990326], [0.047131, -0.006583, 17.988633], [2.7104, 2.831738, 2.065558], [2.826508, 2.825653, 9.990326], [2.728845, 2.818405, 17.984555], [1.383229, 1.402919, 4.037016], [1.413109, 1.412932, 11.988611], [1.427333, 1.372223, 20.149332], [4.22679, 1.407087, 3.957091], [4.239109, 1.413068, 11.988171], [4.200583, 1.368442, 19.881045], [1.378942, 4.248157, 4.036292], [1.412891, 4.238932, 11.988611], [1.476715, 4.295154, 20.153436], [4.225492, 4.249932, 3.957798], [4.238891, 4.239068, 11.988171], [4.257838, 4.213718, 19.887914], [-0.023361, 0.001408, 5.992451], [0.000508, 0.000347, 13.986457], [2.829187, 2.827228, 6.014259], [2.825492, 2.826347, 13.986457], [3.047676, 2.726962, 21.894541], [-0.044832, 0.026865, 0.0243], [0.0, 0.0, 7.992261], [0.115051, 0.007056, 15.987272], [2.826, 2.826, 7.992261], [2.930143, 2.833722, 15.985701], [0.128596, 0.000112, 4.043879], [0.0, 0.0, 11.988391], [-0.03332, 0.124378, 20.004875], [2.947507, 2.826052, 3.952477], [2.826, 2.826, 11.988391], [2.848409, 2.967685, 19.992325], [2.873372, -0.00596, 2.009013], [2.825328, -0.000307, 9.990326], [2.839458, 0.035392, 17.959018], [0.020141, 2.823537, 2.004705], [0.000672, 2.825693, 9.990326], [0.023209, 2.857306, 17.971373], [2.860493, 0.000787, 6.00771], [2.826672, 0.000307, 13.986457], [0.024691, 2.82638, 6.009919], [-0.000672, 2.826307, 13.986457], [0.029017, 2.924893, 22.072805], [1.333319, 1.52595, 23.770384], [1.127928, 1.655535, 31.964196], [1.094297, 1.650732, 40.299908], [4.053964, 1.156686, 24.336365], [3.953623, 1.15436, 32.837235], [3.918702, 1.15299, 41.175227], [4.185874, 1.279236, 0.006014], [1.792974, 4.548938, 23.712463], [1.620559, 4.485642, 31.961436], [1.584779, 4.482529, 40.294504], [4.489259, 4.00978, 24.521934], [4.446255, 3.984467, 32.834474], [4.409249, 3.983606, 41.174513], [4.409152, 4.164773, -0.001733], [0.547722, 0.135616, 26.147099], [0.516863, 0.161519, 34.472398], [0.468217, 0.153959, 42.795149], [2.284913, 2.99444, 26.094932], [2.221575, 2.986847, 34.433435], [2.188015, 2.984645, 42.749007], [1.072643, 1.674472, 28.709013], [1.016563, 1.678224, 37.049071], [0.921986, 1.728961, 45.306861], [3.984597, 1.092828, 27.692427], [3.927944, 1.077534, 36.071279], [3.862859, 1.040378, 44.440177], [1.654046, 4.553598, 28.738138], [1.615111, 4.557669, 37.063885], [1.646959, 4.616826, 45.317645], [4.586328, 3.949717, 27.749755], [4.526492, 3.956978, 36.086094], [4.524279, 3.91706, 44.47904], [5.326805, 5.627064, 21.916721], [5.059167, 5.481179, 30.323865], [5.026192, 5.473684, 38.662766], [5.105959, 5.53085, 46.958862], [3.362999, 2.649477, 30.36486], [3.32148, 2.648356, 38.701729], [3.182815, 2.682249, 46.987544], [0.080151, -0.045252, 24.095096], [-0.038909, -0.005999, 32.399335], [-0.077927, -0.008944, 40.725484], [2.817785, 2.831419, 24.082028], [2.787091, 2.820001, 32.399335], [2.754816, 2.817285, 40.725673], [2.833811, 2.86372, -0.017835], [-0.011875, -0.007266, 28.225758], [-0.054472, -0.008399, 36.567582], [-0.066064, -0.015951, 44.871199], [2.824407, 2.828377, 28.227082], [2.771528, 2.817601, 36.567582], [2.712756, 2.806992, 44.871792], [2.91064, 5.456297, 26.044895], [2.852356, 5.425394, 34.438701], [2.807326, 5.42118, 42.771491], [5.599525, 2.590275, 26.094353], [5.540471, 2.585214, 34.450202], [5.505275, 2.580515, 42.787183], [2.802564, 0.230218, 22.160825], [2.722603, 0.215332, 30.35938], [2.690699, 0.209809, 38.696464], [2.711212, 0.15233, 47.010148], [0.044974, 3.054824, 30.335771], [0.002584, 3.049989, 38.684962], [-0.105133, 2.982805, 47.000307]]}}, "run_times": ["r²SCAN relaxation of a strained layer in the DFT code, 4 runs (20 atoms): 16 to 174 s each on 16 vCPUs (AMD EPYC, Intel Xeon).", "r²SCAN bands and permittivity of a strained layer in the DFT code, 2 runs (20 atoms): 78 to 327 s each on 16 vCPUs (Intel Xeon).", "r²SCAN, HSE06, dielectric-dependent hybrid and spin–orbit levels of a strained layer in the DFT code, 2 runs (20 atoms): 92 to 338 s each on 16 vCPUs (AMD EPYC).", "r²SCAN relaxation of the superlattice (120 atoms): 880 s on 16 vCPUs (Intel Xeon).", "r²SCAN levels of a strained layer in the DFT code, without and with spin–orbit coupling (20 atoms): 14 s on 32 vCPUs (AMD EPYC).", "dielectric-dependent hybrid levels of a strained layer in the DFT code, without and with spin–orbit coupling (20 atoms): 47 s on 32 vCPUs (AMD EPYC)."]}